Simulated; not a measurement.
{"formula": "Sr2Zn2In3", "space_group": "Cmcm", "property": "optical response and colour of a metal", "method": {"name": "r²SCAN", "program": "dft", "known_error": "In our tests on 21 metals, its reflectance near 633 nm missed the measured one by 4 percentage points in the median, but by 19 to 28 in copper, TiN and AuAl₂, and in an earlier test by 38 in VN."}, "notes": ["The spectrum is that of independent particles, without local fields or spin–orbit coupling. The free electrons' damping isn't calculated, but taken as 0.1 eV. The transitions between bands are smeared by 0.1 eV, and their lifetimes, which would smooth peaks and dips, are left out.", "A reflectance is a flat surface's at normal incidence, and the colour is that of its mirror reflection in daylight. They and ε are means over polarisations. The film is free-standing and has that mean ε, and the sunlight is AM1.5G. The sphere is far smaller than the wavelength, and a value for a range is a mean over photon energy.", "The lowest plasmon is taken as the first energy at which ε₁ rises through zero with an ε₂ under 2, or under 5 if that zero is sharp. The strongest peak of energy loss can lie far higher. Over 8 eV ε₁ often grazes zero, so the plasmon can be many eV wide, and another zero could have counted. Its energy hasn't been tested against measurement."], "structure": {"cell": {"a": 4.758, "b": 20.774, "c": 7.697}, "sites": [["Sr", "4c", 0, 0.0539, 0.25], ["Sr", "4c", 0, 0.8348, 0.25], ["Zn", "8f", 0, 0.3181, 0.5769], ["In", "4c", 0, 0.2227, 0.25], ["In", "8f", 0, 0.4367, 0.0695]], "relaxed_in": "r²SCAN", "starting_structure": "a calculated one from the Alexandria database"}, "values": {"unscreened_plasma_energy_of_free_electrons_eV": 3.28, "least_unscreened_plasma_energy_over_polarisations_eV": 2.7, "polarisation_of_plasmon_and_onset": "along a", "lowest_plasmon_eV": 10.81, "interband_onset_eV": null, "reflectance_percent": {"450 nm": 62, "550 nm": 61, "633 nm": 58, "650 nm": 58}, "permittivity_at_633_nm": {"ε1": -2.5, "ε2": 23}, "interband_ε2": {"0.5 eV": 76, "0.75 eV": 38, "1 eV": 23, "1.25 eV": 24, "1.5 eV": 21, "2 eV": 22, "3 eV": 9.5, "5 eV": 4.2}, "plasmonic_quality_−ε1/ε2_at_633_nm": 0.11, "colour_CIELAB": {"L*": 82, "a*": -2, "b*": -1, "C*": 2}, "sunlight_absorbed_by_an_opaque_piece_percent": 40, "daylight_through_a_10_nm_film_percent": 20, "width_of_hyperbolic_range_eV": 0.0, "absorption_of_a_small_sphere_in_water_um2_per_um3": {"400 to 700 nm": 17, "700 to 1350 nm": 5.9}, "mean_interband_ε2_from_800_to_2500_nm": 32}, "ground_state": {"method": "r²SCAN", "program": "dft", "energy_above_hull_meV_per_atom": 110, "magnetic_order": "none"}, "notes_on_the_results": {"notes": ["The free electrons' plasma energy is 3.28 eV (3.8 along a, 3.2 along b and 2.7 along c). The plasmon is given for light polarised along a, where the crystal conducts best. That polarisation's ε₁ first rises through zero at 1.12 eV, but with an ε₂ of 14 that is too damped to count as a plasmon. The lowest zero that is sharp, or has little loss, is the plasmon at 10.81 eV.", "For light polarised along a, the ε₂ of the transitions between bands is already over 1 at 0.3 eV, the lowest energy that is looked at, so no onset is given. A clear window, in which it stays under 1 just above the plasmon, is looked for only where the plasmon lies under 5 eV.", "At 633 nm, by axis, ε is 2.0 + 24i along a, −6.6 + 19i along b and −2.8 + 26i along c. Depending on the polarisation, it reflects 55% along a, 61% along b and 60% along c, a contrast of 5 points by the unrounded values.", "The absorption of a small sphere of it in water has no strong, clear peak between 0.5 and 5 eV, but rises to 122 μm² per μm³ by 5 eV. The sphere's plasmon needs ε₁ near −3.5 and a small ε₂.", "From 1.02 eV to 2.07 eV, ε₁ is negative for one polarisation and positive for another, and that is the widest of several such stretches. But to count as hyperbolic it has to be larger in size than ε₂ in both, and no such range is 0.05 eV wide. Within that stretch it comes nearest at 1.78 eV, where ε is 7.6 + 23i along a, −7.3 + 22i along b and 0.46 + 25i along c."]}, "run_times": {"this_property": ["r²SCAN single point with independent-particle optics (14 atoms, 162 k-points, 209 bands, k·p interpolation between the k-points): 3.8 min on 4 vCPUs (Intel Xeon)."]}}